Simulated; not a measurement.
{"material": "monolayer MoSSe (S side down) on Ga(010)", "family": "contacts to monolayer semiconductors", "design": {"channel": "S-down-MoSSe", "contact": "Ga", "face": null}, "system": "monolayer MoSSe (S side down) on Ga(010)", "channel": "MoSSe (S side down)", "contact": "Ga", "contact_structure": "α-gallium", "contact_face": "(010)", "method": "One unstrained sheet on a slab of the contact, relaxed in r²SCAN+rVV10 by our DFT code, with 0.1 eV of Gaussian smearing, from a structure that the learned potential PET-MAD had chosen and relaxed. The free sheet's HSE06 band edges, with spin–orbit shifts from r²SCAN in VASP, are placed by the electrostatic potential at the sheet's innermost atoms. The values are the cells' weighted mean.", "check_against_measurements": {"summary": "Against published spectra of 18 monolayers on clean conductors (such as those of Bruix et al.), hole barriers were 0.20 eV off (root mean square, and 0.64 at worst), and the change from one channel to another 0.13 eV off, while three monolayer transistors' electron barriers (Xing et al. and Liu et al.) were 0.16 to 0.63 eV under the calculated ones. The change from one contact to another is much less sure: in those spectra it was 0.23 eV off, no better than predicting no change (0.20), and in devices, mostly of thicker flakes that were calculated as one sheet, it was 0.34 eV off against 0.42, a gain that rests on one laboratory's series, with only 5 of 14 large calculated changes measured at half their size or more. One more measured contact gave no result, as its relaxation didn't settle. A later comparison, with one spectrum each of MoSSe, WSSe, PtTe₂, phosphorene, arsenene and PbI₂ (such as that of Sakano et al.), was worse: their hole barriers were 0.38 eV off (0.73 for phosphorene), and a change of channel 0.41 eV, against 0.73 for predicting none. Beyond those, only the dichalcogenides of Mo and W, PtSe₂, InSe and GaSe were compared. The other properties, the metallic compounds and most of the other contacts weren't.", "properties": {"electron barrier": {"bar": "missed, with an error of 0.23 eV in a change of contact in spectra, against 0.20 for predicting no change, though it met the bar in devices and, over all the spectra, for a change of channel", "least_change_taken_as_resolved": "0.45 eV"}, "hole barrier": {"bar": "missed, with an error of 0.23 eV in a change of contact in spectra, against 0.20 for predicting no change, though it met the bar in devices and, over all the spectra, for a change of channel", "least_change_taken_as_resolved": "0.45 eV"}}, "failed": {"a barrier's change between two contacts, against spectra": "an error in a change of 0.23 eV, against a bar of 0.40 and 0.20 for predicting no change, though it beat that against devices"}}, "limits": "This is an ideal, clean and static contact to an undoped sheet, unlike a metal that is evaporated straight onto one. The free sheet's edges are moved rigidly, which leaves out the contact's screening of the gap and the mixing of their states. Barriers read from transistors can be far lower. Only pure Fe, Co and Ni have spin, and no charge density wave is looked for, though a contact's free top layer can relax into one. The sheet can shift one thin slab's work function by up to about 0.3 eV.", "notes": ["its edges are moved with the potential at its middle, so once carriers enter a band that lies on one side, the barriers can be off by about 0.3 eV"], "definitions": "The electron barrier is the sheet's conduction edge less the Fermi level, and the hole barrier the Fermi level less its valence edge. The spacing is between the two facing planes of atoms. The work of separation parts the two without letting either relax.", "free_sheet": {"structure": "Janus 2H", "lattice_A": [3.237, 3.237], "ionisation_energy_eV": 6.376, "electron_affinity_eV": 4.429}, "values": {"electron_barrier_eV": 0.416, "hole_barrier_eV": 1.531, "work_function_of_slab_underside_eV": 4.82, "vacuum_level_change_on_adding_sheet_eV": -0.686, "rigid_work_of_separation_J_per_m2": 0.478, "spacing_between_outer_planes_A": 2.674}, "cells": [{"contact_thickness": "6 planes", "contact_strains": [0.0058, -0.0343], "area_A2": 136.09, "weight": 0.5, "values": {"electron_barrier_eV": 0.371, "hole_barrier_eV": 1.576, "work_function_of_slab_underside_eV": 4.772, "vacuum_level_change_on_adding_sheet_eV": -0.685, "rigid_work_of_separation_J_per_m2": 0.457, "spacing_between_outer_planes_A": 2.778}, "largest_force_eV_per_A": 0.023, "structure_from_learned_potential": {"cell_A": [[-4.855, -8.409, 0.0], [11.328, -8.409, 0.0], [0.0, 0.0, 29.553]], "symbols": ["Mo", "S", "Se", "Mo", "S", "Se", "Mo", "S", "Se", "Mo", "S", "Se", "Mo", "S", "Se", "Mo", "S", "Se", "Mo", "S", "Se", "Mo", "S", "Se", "Mo", "S", "Se", "Mo", "S", "Se", "Mo", "S", "Se", "Mo", "S", "Se", "Mo", "S", "Se", "Mo", "S", "Se", "Mo", "S", "Se", "Ga", "Ga", "Ga", "Ga", "Ga", "Ga", "Ga", "Ga", "Ga", "Ga", "Ga", "Ga", "Ga", "Ga", "Ga", "Ga", "Ga", "Ga", "Ga", "Ga", "Ga", "Ga", "Ga", "Ga", "Ga", "Ga", "Ga", "Ga", "Ga", "Ga", "Ga", "Ga", "Ga", "Ga", "Ga", "Ga", "Ga", "Ga", "Ga", "Ga", "Ga", "Ga", "Ga", "Ga", "Ga", "Ga", "Ga", "Ga", "Ga", "Ga", "Ga", "Ga", "Ga", "Ga", "Ga", "Ga", "Ga", "Ga", "Ga", "Ga", "Ga", "Ga", "Ga", "Ga", "Ga", "Ga", "Ga", "Ga", "Ga", "Ga", "Ga", "Ga", "Ga", "Ga", "Ga", "Ga", "Ga", "Ga", "Ga", "Ga", "Ga", "Ga", "Ga", "Ga"], "positions_A": [[2.97, -17.356, 20.828], [2.994, -15.499, 19.27], [2.968, -15.484, 22.505], [1.366, -14.558, 20.787], [1.359, -12.671, 19.289], [1.374, -12.697, 22.495], [-0.252, -11.739, 20.826], [-0.271, -9.87, 19.292], [-0.239, -9.882, 22.526], [7.831, -20.15, 20.86], [7.843, -18.293, 19.334], [7.839, -18.289, 22.553], [6.229, -17.353, 20.851], [6.238, -15.507, 19.311], [6.208, -15.482, 22.53], [4.597, -14.576, 20.822], [4.625, -12.694, 19.331], [4.598, -12.693, 22.502], [2.983, -11.748, 20.812], [2.977, -9.876, 19.305], [2.984, -9.88, 22.503], [1.351, -8.946, 20.827], [1.347, -7.063, 19.312], [1.378, -7.081, 22.516], [9.456, -17.359, 20.858], [9.457, -15.483, 19.339], [9.454, -15.482, 22.542], [7.837, -14.554, 20.842], [7.851, -12.689, 19.301], [7.833, -12.685, 22.53], [6.238, -11.745, 20.832], [6.227, -9.893, 19.293], [6.21, -9.878, 22.512], [4.603, -8.946, 20.805], [4.596, -7.08, 19.267], [4.607, -7.071, 22.485], [2.982, -6.137, 20.811], [2.964, -4.245, 19.324], [2.993, -4.281, 22.522], [11.074, -14.544, 20.848], [11.074, -12.676, 19.319], [11.072, -12.682, 22.546], [9.455, -11.754, 20.846], [9.466, -9.889, 19.342], [9.441, -9.878, 22.528], [0.21, 0.212, 16.541], [2.526, -3.98, 16.561], [4.766, -8.031, 16.496], [7.865, -10.424, 16.73], [-1.184, -5.988, 16.499], [1.419, -10.601, 15.202], [4.453, -12.583, 16.695], [-2.097, -8.506, 16.489], [0.304, -12.468, 16.65], [8.172, -6.453, 16.49], [-0.806, -2.217, 16.625], [1.369, -6.316, 16.557], [3.514, -10.243, 16.651], [6.692, -12.395, 15.468], [5.512, -14.699, 14.99], [1.227, -1.822, 14.94], [3.561, -5.814, 14.871], [6.884, -8.512, 15.128], [9.159, -12.281, 14.974], [-0.041, -8.076, 14.888], [3.112, -12.547, 14.306], [-3.23, -6.375, 14.921], [-1.112, -10.566, 15.013], [6.077, -5.959, 15.123], [9.399, -8.765, 14.948], [0.355, -4.265, 15.001], [2.524, -8.21, 15.033], [5.161, -10.414, 14.481], [-3.006, -7.208, 12.561], [-0.462, -10.812, 12.561], [6.936, -6.006, 12.561], [9.479, -9.61, 12.561], [0.694, -4.805, 12.561], [3.237, -8.409, 12.561], [5.78, -12.013, 12.561], [-0.317, -7.195, 12.561], [2.226, -10.799, 12.561], [4.769, -14.403, 12.561], [0.839, -1.189, 12.561], [3.382, -4.792, 12.561], [5.925, -8.396, 12.561], [8.468, -12.0, 12.561], [7.051, -13.815, 11.035], [-1.734, -9.01, 11.035], [0.809, -12.614, 11.035], [8.207, -7.808, 11.035], [-0.578, -3.003, 11.035], [1.965, -6.607, 11.035], [4.508, -10.211, 11.035], [-1.589, -5.393, 11.035], [0.954, -8.997, 11.035], [3.497, -12.601, 11.035], [6.04, -16.205, 11.035], [2.11, -2.991, 11.035], [4.653, -6.594, 11.035], [7.196, -10.198, 11.035], [-1.156, -6.006, 8.61], [1.387, -9.61, 8.61], [3.93, -13.214, 8.61], [-4.855, -8.409, 8.61], [2.543, -3.604, 8.61], [5.086, -7.208, 8.61], [7.629, -10.812, 8.61], [1.532, -5.994, 8.61], [4.075, -9.598, 8.61], [6.618, -13.202, 8.61], [-2.167, -8.396, 8.61], [0.376, -12.0, 8.61], [7.774, -7.195, 8.61], [-1.011, -2.39, 8.61], [8.901, -12.614, 7.0], [0.116, -7.808, 7.0], [2.659, -11.412, 7.0], [5.202, -15.016, 7.0], [1.272, -1.802, 7.0], [3.815, -5.406, 7.0], [6.358, -9.01, 7.0], [0.261, -4.192, 7.0], [2.804, -7.796, 7.0], [5.347, -11.4, 7.0], [-3.438, -6.594, 7.0], [-0.895, -10.198, 7.0], [6.503, -5.393, 7.0], [9.046, -8.997, 7.0]]}, "structure_after_dft": {"cell_A": [[-4.855, -8.409, 0.0], [11.328, -8.409, 0.0], [0.0, 0.0, 29.553]], "symbols": ["Mo", "S", "Se", "Mo", "S", "Se", "Mo", "S", "Se", "Mo", "S", "Se", "Mo", "S", "Se", "Mo", "S", "Se", "Mo", "S", "Se", "Mo", "S", "Se", "Mo", "S", "Se", "Mo", "S", "Se", "Mo", "S", "Se", "Mo", "S", "Se", "Mo", "S", "Se", "Mo", "S", "Se", "Mo", "S", "Se", "Ga", "Ga", "Ga", "Ga", "Ga", "Ga", "Ga", "Ga", "Ga", "Ga", "Ga", "Ga", "Ga", "Ga", "Ga", "Ga", "Ga", "Ga", "Ga", "Ga", "Ga", "Ga", "Ga", "Ga", "Ga", "Ga", "Ga", "Ga", "Ga", "Ga", "Ga", "Ga", "Ga", "Ga", "Ga", "Ga", "Ga", "Ga", "Ga", "Ga", "Ga", "Ga", "Ga", "Ga", "Ga", "Ga", "Ga", "Ga", "Ga", "Ga", "Ga", "Ga", "Ga", "Ga", "Ga", "Ga", "Ga", "Ga", "Ga", "Ga", "Ga", "Ga", "Ga", "Ga", "Ga", "Ga", "Ga", "Ga", "Ga", "Ga", "Ga", "Ga", "Ga", "Ga", "Ga", "Ga", "Ga", "Ga", "Ga", "Ga", "Ga", "Ga", "Ga", "Ga"], "positions_A": [[2.967, -17.334, 20.732], [2.985, -15.47, 19.167], [2.948, -15.45, 22.4], [1.343, -14.522, 20.682], [1.328, -12.64, 19.164], [1.354, -12.67, 22.394], [-0.275, -11.723, 20.722], [-0.301, -9.841, 19.199], [-0.255, -9.868, 22.439], [7.817, -20.13, 20.767], [7.825, -18.261, 19.239], [7.819, -18.266, 22.471], [6.207, -17.329, 20.766], [6.225, -15.49, 19.201], [6.199, -15.454, 22.446], [4.594, -14.544, 20.726], [4.618, -12.673, 19.221], [4.579, -12.66, 22.407], [2.965, -11.728, 20.7], [2.952, -9.852, 19.19], [2.968, -9.861, 22.398], [1.332, -8.913, 20.731], [1.318, -7.027, 19.193], [1.362, -7.052, 22.427], [9.439, -17.33, 20.78], [9.443, -15.466, 19.237], [9.436, -15.455, 22.464], [7.827, -14.532, 20.747], [7.843, -12.651, 19.196], [7.816, -12.656, 22.438], [6.221, -11.715, 20.731], [6.227, -9.87, 19.181], [6.197, -9.848, 22.421], [4.588, -8.931, 20.706], [4.572, -7.067, 19.153], [4.589, -7.054, 22.383], [2.952, -6.111, 20.709], [2.935, -4.219, 19.204], [2.978, -4.263, 22.428], [11.052, -14.524, 20.763], [11.052, -12.651, 19.215], [11.054, -12.659, 22.46], [9.445, -11.722, 20.748], [9.467, -9.869, 19.224], [9.426, -9.851, 22.448], [0.214, 0.191, 16.56], [2.601, -3.904, 16.504], [4.73, -7.9, 16.596], [7.696, -10.534, 16.677], [-1.256, -5.814, 16.74], [1.418, -10.431, 15.201], [4.43, -12.551, 16.589], [-2.092, -8.513, 16.704], [0.408, -12.361, 16.557], [8.263, -6.504, 16.573], [-0.858, -2.228, 16.778], [1.314, -6.212, 16.54], [3.57, -10.154, 16.633], [6.625, -12.46, 15.237], [5.56, -14.82, 14.989], [1.229, -1.815, 15.023], [3.615, -5.806, 14.94], [6.891, -8.474, 15.178], [9.148, -12.316, 15.056], [-0.131, -7.889, 15.022], [2.997, -12.535, 14.387], [-3.16, -6.463, 15.017], [-1.108, -10.361, 15.036], [6.122, -5.999, 15.194], [9.394, -8.852, 15.034], [0.328, -4.185, 15.025], [2.486, -8.114, 15.059], [5.14, -10.302, 14.476], [-3.006, -7.208, 12.61], [-0.462, -10.812, 12.61], [6.936, -6.006, 12.61], [9.479, -9.61, 12.61], [0.694, -4.805, 12.61], [3.237, -8.409, 12.61], [5.78, -12.013, 12.61], [-0.317, -7.195, 12.61], [2.226, -10.799, 12.61], [4.769, -14.403, 12.61], [0.839, -1.189, 12.61], [3.382, -4.792, 12.61], [5.925, -8.396, 12.61], [8.468, -12.0, 12.61], [7.051, -13.815, 11.094], [-1.734, -9.01, 11.094], [0.809, -12.614, 11.094], [8.207, -7.808, 11.094], [-0.578, -3.003, 11.094], [1.965, -6.607, 11.094], [4.508, -10.211, 11.094], [-1.589, -5.393, 11.094], [0.954, -8.997, 11.094], [3.497, -12.601, 11.094], [6.04, -16.205, 11.094], [2.11, -2.991, 11.094], [4.653, -6.594, 11.094], [7.196, -10.198, 11.094], [-1.156, -6.006, 8.67], [1.387, -9.61, 8.67], [3.93, -13.214, 8.67], [-4.855, -8.409, 8.67], [2.543, -3.604, 8.67], [5.086, -7.208, 8.67], [7.629, -10.812, 8.67], [1.532, -5.994, 8.67], [4.075, -9.598, 8.67], [6.618, -13.202, 8.67], [-2.167, -8.396, 8.67], [0.376, -12.0, 8.67], [7.774, -7.195, 8.67], [-1.011, -2.39, 8.67], [8.901, -12.614, 7.088], [0.116, -7.808, 7.088], [2.659, -11.412, 7.088], [5.202, -15.016, 7.088], [1.272, -1.802, 7.088], [3.815, -5.406, 7.088], [6.358, -9.01, 7.088], [0.261, -4.192, 7.088], [2.804, -7.796, 7.088], [5.347, -11.4, 7.088], [-3.438, -6.594, 7.088], [-0.895, -10.198, 7.088], [6.503, -5.393, 7.088], [9.046, -8.997, 7.088]]}}, {"contact_thickness": "8 planes", "contact_strains": [0.0058, -0.0343], "area_A2": 136.09, "weight": 0.5, "values": {"electron_barrier_eV": 0.462, "hole_barrier_eV": 1.486, "work_function_of_slab_underside_eV": 4.869, "vacuum_level_change_on_adding_sheet_eV": -0.687, "rigid_work_of_separation_J_per_m2": 0.499, "spacing_between_outer_planes_A": 2.571}, "largest_force_eV_per_A": 0.026, "structure_from_learned_potential": {"cell_A": [[-4.855, -8.409, 0.0], [11.328, -8.409, 0.0], [0.0, 0.0, 33.122]], "symbols": ["Mo", "S", "Se", "Mo", "S", "Se", "Mo", "S", "Se", "Mo", "S", "Se", "Mo", "S", "Se", "Mo", "S", "Se", "Mo", "S", "Se", "Mo", "S", "Se", "Mo", "S", "Se", "Mo", "S", "Se", "Mo", "S", "Se", "Mo", "S", "Se", "Mo", "S", "Se", "Mo", "S", "Se", "Mo", "S", "Se", "Ga", "Ga", "Ga", "Ga", "Ga", "Ga", "Ga", "Ga", "Ga", "Ga", "Ga", "Ga", "Ga", "Ga", "Ga", "Ga", "Ga", "Ga", "Ga", "Ga", "Ga", "Ga", "Ga", "Ga", "Ga", "Ga", "Ga", "Ga", "Ga", "Ga", "Ga", "Ga", "Ga", "Ga", "Ga", "Ga", "Ga", "Ga", "Ga", "Ga", "Ga", "Ga", "Ga", "Ga", "Ga", "Ga", "Ga", "Ga", "Ga", "Ga", "Ga", "Ga", "Ga", "Ga", "Ga", "Ga", "Ga", "Ga", "Ga", "Ga", "Ga", "Ga", "Ga", "Ga", "Ga", "Ga", "Ga", "Ga", "Ga", "Ga", "Ga", "Ga", "Ga", "Ga", "Ga", "Ga", "Ga", "Ga", "Ga", "Ga", "Ga", "Ga", "Ga", "Ga", "Ga", "Ga", "Ga", "Ga", "Ga", "Ga", "Ga", "Ga", "Ga", "Ga", "Ga", "Ga", "Ga", "Ga", "Ga", "Ga", "Ga", "Ga", "Ga", "Ga", "Ga", "Ga", "Ga", "Ga", "Ga", "Ga", "Ga", "Ga"], "positions_A": [[-3.612, -18.761, 24.386], [-3.597, -16.923, 22.818], [-3.652, -16.869, 26.041], [-5.246, -15.958, 24.305], [-5.259, -14.073, 22.799], [-5.244, -14.092, 26.004], [-6.865, -13.138, 24.333], [-6.863, -11.251, 22.839], [-6.83, -11.284, 26.047], [1.238, -21.535, 24.397], [1.222, -19.66, 22.888], [1.255, -19.682, 26.11], [-0.387, -18.758, 24.438], [-0.366, -16.909, 22.898], [-0.402, -16.87, 26.103], [-2.005, -15.964, 24.366], [-1.987, -14.11, 22.835], [-2.028, -14.085, 26.047], [-3.619, -13.148, 24.323], [-3.613, -11.285, 22.796], [-3.619, -11.282, 26.018], [-5.233, -10.333, 24.339], [-5.254, -8.454, 22.811], [-5.216, -8.47, 26.036], [2.852, -18.741, 24.396], [2.84, -16.862, 22.866], [2.874, -16.88, 26.09], [1.238, -15.945, 24.414], [1.245, -14.082, 22.891], [1.217, -14.076, 26.109], [-0.383, -13.159, 24.383], [-0.351, -11.309, 22.854], [-0.411, -11.272, 26.055], [-2.009, -10.35, 24.327], [-2.013, -8.49, 22.778], [-2.007, -8.474, 26.003], [-3.624, -7.531, 24.317], [-3.654, -5.637, 22.818], [-3.594, -5.684, 26.038], [4.467, -15.94, 24.376], [4.455, -14.04, 22.896], [4.487, -14.089, 26.097], [2.848, -13.139, 24.432], [2.876, -11.292, 22.898], [2.836, -11.27, 26.122], [-0.151, -0.186, 20.224], [2.539, -3.452, 20.274], [5.077, -7.016, 20.387], [7.454, -10.936, 20.127], [-0.957, -5.972, 20.251], [1.504, -9.534, 20.174], [3.952, -13.267, 20.334], [-2.082, -8.29, 20.215], [0.442, -11.89, 20.325], [7.702, -7.219, 20.192], [-1.208, -2.534, 20.277], [1.739, -5.897, 20.219], [4.099, -9.574, 20.253], [6.633, -13.35, 20.235], [5.136, -15.105, 18.769], [1.289, -1.741, 18.757], [3.891, -5.233, 18.757], [6.226, -8.964, 18.779], [8.899, -12.754, 18.729], [0.263, -7.744, 18.736], [2.702, -11.428, 18.724], [-3.532, -6.747, 18.765], [-0.882, -10.149, 18.773], [6.496, -5.351, 18.726], [8.879, -9.111, 18.749], [0.253, -4.153, 18.746], [2.933, -7.721, 18.747], [5.279, -11.471, 18.734], [-3.006, -7.208, 16.357], [-0.462, -10.812, 16.357], [6.936, -6.006, 16.357], [9.479, -9.61, 16.357], [0.694, -4.805, 16.357], [3.237, -8.409, 16.357], [5.78, -12.013, 16.357], [-0.317, -7.195, 16.357], [2.226, -10.799, 16.357], [4.769, -14.403, 16.357], [0.839, -1.189, 16.357], [3.382, -4.792, 16.357], [5.925, -8.396, 16.357], [8.468, -12.0, 16.357], [7.051, -13.815, 14.888], [-1.734, -9.01, 14.888], [0.809, -12.614, 14.888], [8.207, -7.808, 14.888], [-0.578, -3.003, 14.888], [1.965, -6.607, 14.888], [4.508, -10.211, 14.888], [-1.589, -5.393, 14.888], [0.954, -8.997, 14.888], [3.497, -12.601, 14.888], [6.04, -16.205, 14.888], [2.11, -2.991, 14.888], [4.653, -6.594, 14.888], [7.196, -10.198, 14.888], [-1.156, -6.006, 12.512], [1.387, -9.61, 12.512], [3.93, -13.214, 12.512], [-4.855, -8.409, 12.512], [2.543, -3.604, 12.512], [5.086, -7.208, 12.512], [7.629, -10.812, 12.512], [1.532, -5.994, 12.512], [4.075, -9.598, 12.512], [6.618, -13.202, 12.512], [-2.167, -8.396, 12.512], [0.376, -12.0, 12.512], [7.774, -7.195, 12.512], [-1.011, -2.39, 12.512], [8.901, -12.614, 11.026], [0.116, -7.808, 11.026], [2.659, -11.412, 11.026], [5.202, -15.016, 11.026], [1.272, -1.802, 11.026], [3.815, -5.406, 11.026], [6.358, -9.01, 11.026], [0.261, -4.192, 11.026], [2.804, -7.796, 11.026], [5.347, -11.4, 11.026], [-3.438, -6.594, 11.026], [-0.895, -10.198, 11.026], [6.503, -5.393, 11.026], [9.046, -8.997, 11.026], [0.694, -4.805, 8.611], [3.237, -8.409, 8.611], [5.78, -12.013, 8.611], [-3.006, -7.208, 8.611], [-0.462, -10.812, 8.611], [6.936, -6.006, 8.611], [9.479, -9.61, 8.611], [3.382, -4.792, 8.611], [5.925, -8.396, 8.611], [8.468, -12.0, 8.611], [-0.317, -7.195, 8.611], [2.226, -10.799, 8.611], [4.769, -14.403, 8.611], [0.839, -1.189, 8.611], [-0.578, -3.003, 7.0], [1.965, -6.607, 7.0], [4.508, -10.211, 7.0], [7.051, -13.815, 7.0], [-1.734, -9.01, 7.0], [0.809, -12.614, 7.0], [8.207, -7.808, 7.0], [2.11, -2.991, 7.0], [4.653, -6.594, 7.0], [7.196, -10.198, 7.0], [-1.589, -5.393, 7.0], [0.954, -8.997, 7.0], [3.497, -12.601, 7.0], [6.04, -16.205, 7.0]]}, "structure_after_dft": {"cell_A": [[-4.855, -8.409, 0.0], [11.328, -8.409, 0.0], [0.0, 0.0, 33.122]], "symbols": ["Mo", "S", "Se", "Mo", "S", "Se", "Mo", "S", "Se", "Mo", "S", "Se", "Mo", "S", "Se", "Mo", "S", "Se", "Mo", "S", "Se", "Mo", "S", "Se", "Mo", "S", "Se", "Mo", "S", "Se", "Mo", "S", "Se", "Mo", "S", "Se", "Mo", "S", "Se", "Mo", "S", "Se", "Mo", "S", "Se", "Ga", "Ga", "Ga", "Ga", "Ga", "Ga", "Ga", "Ga", "Ga", "Ga", "Ga", "Ga", "Ga", "Ga", "Ga", "Ga", "Ga", "Ga", "Ga", "Ga", "Ga", "Ga", "Ga", "Ga", "Ga", "Ga", "Ga", "Ga", "Ga", "Ga", "Ga", "Ga", "Ga", "Ga", "Ga", "Ga", "Ga", "Ga", "Ga", "Ga", "Ga", "Ga", "Ga", "Ga", "Ga", "Ga", "Ga", "Ga", "Ga", "Ga", "Ga", "Ga", "Ga", "Ga", "Ga", "Ga", "Ga", "Ga", "Ga", "Ga", "Ga", "Ga", "Ga", "Ga", "Ga", "Ga", "Ga", "Ga", "Ga", "Ga", "Ga", "Ga", "Ga", "Ga", "Ga", "Ga", "Ga", "Ga", "Ga", "Ga", "Ga", "Ga", "Ga", "Ga", "Ga", "Ga", "Ga", "Ga", "Ga", "Ga", "Ga", "Ga", "Ga", "Ga", "Ga", "Ga", "Ga", "Ga", "Ga", "Ga", "Ga", "Ga", "Ga", "Ga", "Ga", "Ga", "Ga", "Ga", "Ga", "Ga", "Ga", "Ga"], "positions_A": [[-3.631, -18.755, 24.393], [-3.603, -16.924, 22.804], [-3.655, -16.86, 26.045], [-5.251, -15.952, 24.304], [-5.263, -14.076, 22.777], [-5.253, -14.083, 26.0], [-6.869, -13.124, 24.324], [-6.876, -11.233, 22.818], [-6.845, -11.275, 26.047], [1.225, -21.528, 24.397], [1.212, -19.648, 22.876], [1.247, -19.676, 26.115], [-0.391, -18.739, 24.445], [-0.369, -16.884, 22.877], [-0.41, -16.855, 26.11], [-2.006, -15.952, 24.364], [-1.991, -14.094, 22.817], [-2.043, -14.072, 26.051], [-3.626, -13.141, 24.318], [-3.618, -11.28, 22.778], [-3.631, -11.278, 26.024], [-5.248, -10.326, 24.348], [-5.265, -8.448, 22.805], [-5.224, -8.465, 26.04], [2.839, -18.728, 24.405], [2.828, -16.838, 22.855], [2.86, -16.866, 26.101], [1.229, -15.93, 24.422], [1.242, -14.065, 22.882], [1.209, -14.064, 26.121], [-0.389, -13.14, 24.388], [-0.362, -11.304, 22.848], [-0.421, -11.263, 26.074], [-2.013, -10.346, 24.339], [-2.023, -8.483, 22.778], [-2.016, -8.458, 26.004], [-3.637, -7.521, 24.319], [-3.666, -5.625, 22.8], [-3.603, -5.668, 26.039], [4.46, -15.926, 24.389], [4.442, -14.03, 22.9], [4.48, -14.074, 26.111], [2.847, -13.124, 24.442], [2.866, -11.275, 22.889], [2.827, -11.251, 26.13], [-0.067, -0.172, 20.149], [2.583, -3.494, 20.382], [5.077, -7.073, 20.402], [7.441, -10.861, 20.251], [-1.017, -5.997, 20.178], [1.54, -9.615, 20.219], [3.939, -13.252, 20.338], [-2.165, -8.31, 20.155], [0.474, -11.948, 20.344], [7.69, -7.226, 20.307], [-1.188, -2.475, 20.273], [1.667, -5.859, 20.062], [4.119, -9.671, 20.356], [6.568, -13.254, 20.266], [5.13, -15.096, 18.793], [1.376, -1.843, 18.741], [3.94, -5.282, 18.758], [6.234, -8.962, 18.803], [8.873, -12.665, 18.778], [0.282, -7.838, 18.778], [2.744, -11.474, 18.699], [-3.57, -6.606, 18.775], [-0.857, -10.197, 18.806], [6.519, -5.365, 18.742], [8.872, -9.053, 18.773], [0.208, -4.099, 18.741], [2.964, -7.769, 18.808], [5.295, -11.409, 18.708], [-3.006, -7.208, 16.376], [-0.462, -10.812, 16.376], [6.936, -6.006, 16.376], [9.479, -9.61, 16.376], [0.694, -4.805, 16.376], [3.237, -8.409, 16.376], [5.78, -12.013, 16.376], [-0.317, -7.195, 16.376], [2.226, -10.799, 16.376], [4.769, -14.403, 16.376], [0.839, -1.189, 16.376], [3.382, -4.792, 16.376], [5.925, -8.396, 16.376], [8.468, -12.0, 16.376], [7.051, -13.815, 14.894], [-1.734, -9.01, 14.894], [0.809, -12.614, 14.894], [8.207, -7.808, 14.894], [-0.578, -3.003, 14.894], [1.965, -6.607, 14.894], [4.508, -10.211, 14.894], [-1.589, -5.393, 14.894], [0.954, -8.997, 14.894], [3.497, -12.601, 14.894], [6.04, -16.205, 14.894], [2.11, -2.991, 14.894], [4.653, -6.594, 14.894], [7.196, -10.198, 14.894], [-1.156, -6.006, 12.508], [1.387, -9.61, 12.508], [3.93, -13.214, 12.508], [-4.855, -8.409, 12.508], [2.543, -3.604, 12.508], [5.086, -7.208, 12.508], [7.629, -10.812, 12.508], [1.532, -5.994, 12.508], [4.075, -9.598, 12.508], [6.618, -13.202, 12.508], [-2.167, -8.396, 12.508], [0.376, -12.0, 12.508], [7.774, -7.195, 12.508], [-1.011, -2.39, 12.508], [8.901, -12.614, 11.018], [0.116, -7.808, 11.018], [2.659, -11.412, 11.018], [5.202, -15.016, 11.018], [1.272, -1.802, 11.018], [3.815, -5.406, 11.018], [6.358, -9.01, 11.018], [0.261, -4.192, 11.018], [2.804, -7.796, 11.018], [5.347, -11.4, 11.018], [-3.438, -6.594, 11.018], [-0.895, -10.198, 11.018], [6.503, -5.393, 11.018], [9.046, -8.997, 11.018], [0.694, -4.805, 8.604], [3.237, -8.409, 8.604], [5.78, -12.013, 8.604], [-3.006, -7.208, 8.604], [-0.462, -10.812, 8.604], [6.936, -6.006, 8.604], [9.479, -9.61, 8.604], [3.382, -4.792, 8.604], [5.925, -8.396, 8.604], [8.468, -12.0, 8.604], [-0.317, -7.195, 8.604], [2.226, -10.799, 8.604], [4.769, -14.403, 8.604], [0.839, -1.189, 8.604], [-0.578, -3.003, 7.0], [1.965, -6.607, 7.0], [4.508, -10.211, 7.0], [7.051, -13.815, 7.0], [-1.734, -9.01, 7.0], [0.809, -12.614, 7.0], [8.207, -7.808, 7.0], [2.11, -2.991, 7.0], [4.653, -6.594, 7.0], [7.196, -10.198, 7.0], [-1.589, -5.393, 7.0], [0.954, -8.997, 7.0], [3.497, -12.601, 7.0], [6.04, -16.205, 7.0]]}}], "notes_on_the_results": {"notes": ["in the first cell, the contact's top atoms have rearranged, by up to 1.42 Å over the learned potential's relaxation and DFT's, while the slab's underside was held flat, so the barriers and the step in the vacuum level include any change that this makes in the contact", "the sheet is polar, so its ionisation energy and affinity are those of the side that faces the contact; on the free sheet's far side the vacuum level differs from that side's by −0.74 eV, in r²SCAN"]}, "run_times": ["starting structure from the learned potential PET-MAD, 2 runs (129 to 157 atoms): 128 to 141 s each on 16 vCPUs (AMD EPYC).", "r²SCAN+rVV10 relaxation in our DFT code, 2 runs (129 to 157 atoms): 1,166 to 1,855 s each on 60 vCPUs (Intel Xeon).", "r²SCAN+rVV10 single point in our DFT code, 2 runs (129 to 157 atoms): 208 to 374 s each on 60 vCPUs (AMD EPYC, Intel Xeon).", "r²SCAN+rVV10 single points on the whole and its two parts in our DFT code, 2 runs (129 to 157 atoms): 334 to 476 s each on 60 vCPUs (Intel Xeon)."]}